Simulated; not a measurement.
{"series": "Cs through openings in monolayer 1H-WSe₂", "what_changes": "the opening", "about": "These values are gathered from the members' own records, and the series may have further members that aren't given here. A pair of members is compared in the methods that have both. The methods disagree on it if two put it in opposite orders, each by more than any stated margin, and it's otherwise too close to tell if one is within that margin. Signs are counted likewise. A percentage is null where the mean size is within the margin. Agreement between methods doesn't show that they're right.", "quantities": [{"quantity": "the barrier for one neutral atom to pass through, from where it lands on the upper face (0 where it falls into the opening; a low one can hide a deep trap, as it leaves out the energy to get away), in eV", "methods_and_checks": ["Plane-wave PAW DFT in our DFT code, on a neutral, free-standing sheet. r²SCAN+rVV10 (in TaS₂ and NbS₂, rev-vdW-DF2) relaxed the minima and paths, which the learned potential PET-MAD-S 1.6 proposed, and the other functionals are single points at its structures. The barriers are unchecked, as we found no measured one for a metal's passage through a known opening. Against related measurements, mostly on supported sheets or bulk crystals, r²SCAN+rVV10 missed two of our marks. Taking a top under the free atom's energy plus 0.3 eV as passable, it gave 4 of 5 reported outcomes (3 of them inferred with DFT's help), but not the only one that was blocked, Au at bilayer silica. For K on graphene it gave a binding 46% (0.46 eV) stronger, and a height just over 7% lower, than those on graphite, against marks of 25% and 7%. It met our marks on 6 bond lengths in graphene's holes (1.2% off on average; 4 are EXAFS fits of N-doped carbon powders) and on adatoms' sites and magnetism (5 of 6 right, but not Co's site). The search can miss a lower path or minimum. A second one, with other random starts and twice the effort, moved 5 of 58 random cases' barriers by over 0.1 eV: one down by 0.4 eV (53%), and four up by 8 to 14%. Another learned potential led DFT to a barrier over 0.1 eV lower in 2 of 27 (by 4 to 5%), and to such a deeper minimum in 1 of 28 (by 7% of its binding). Cells about twice as large moved 10 barriers by 0.05 eV on average (1.5% of their mean, but 45% of the smallest), and their binding energies by up to 7%, though the cases that depend most on the k-mesh weren't among them. In 4 cases VASP, on the same structures, differed by up to 0.02 eV in the barrier (at most 8%) and up to 0.13 eV in the binding energy (29% of that one)."], "members": [{"member": "O in place of one Se of the upper face", "r²SCAN+rVV10": 10.92, "HSE06+rVV10": 10.2, "rev-vdW-DF2": 10.58, "RPBE": 11.1}, {"member": "no defect", "r²SCAN+rVV10": 11.62, "HSE06+rVV10": 11.06, "rev-vdW-DF2": 11.1, "RPBE": 11.78}, {"member": "one Se vacancy in the upper face", "r²SCAN+rVV10": 10.61, "HSE06+rVV10": 10.17, "rev-vdW-DF2": 10.22, "RPBE": 10.67}, {"member": "one W vacancy", "r²SCAN+rVV10": 5.08, "HSE06+rVV10": 4.51, "rev-vdW-DF2": 4.82, "RPBE": 5.42}, {"member": "two Se vacancies, one in each face and as close as they can be", "r²SCAN+rVV10": 6.36, "HSE06+rVV10": 5.39, "rev-vdW-DF2": 6.77, "RPBE": 7.43}, {"member": "two neighbouring Se vacancies in the upper face", "r²SCAN+rVV10": 10.09, "HSE06+rVV10": 9.59, "rev-vdW-DF2": 9.75, "RPBE": 10.19}, {"member": "a vacancy of one W and three of its Se neighbours (cut from the upper face)", "note": "The program couldn't confirm that the top is a first-order saddle.", "r²SCAN+rVV10": 4.24, "HSE06+rVV10": 3.99, "rev-vdW-DF2": 3.99, "RPBE": 4.24}, {"member": "two neighbouring empty Se columns", "r²SCAN+rVV10": 3.4, "HSE06+rVV10": 2.88, "rev-vdW-DF2": 3.59, "RPBE": 4.22}, {"member": "a vacancy of one W and all its six Se neighbours", "note": "In r²SCAN+rVV10 the opening holds the atom 2.3 eV more tightly than the perfect sheet does, so getting away costs more than passing. ", "r²SCAN+rVV10": 1.32, "HSE06+rVV10": 1.12, "rev-vdW-DF2": 1.11, "RPBE": 1.48}], "agreement": {"margin": 0.1, "all methods": {"on_each_member's_sign": {"agree": 9, "disagree": 0}, "on_each_pair's_order": {"agree": 34, "disagree": 0, "too_close_to_tell": 2}}, "HSE06+rVV10 against r²SCAN+rVV10": {"on_each_member's_sign": {"agree": 9, "disagree": 0}, "on_each_pair's_order": {"agree": 35, "disagree": 0, "too_close_to_tell": 1}, "mean_difference": -0.526, "mean_absolute_difference_as_percent_of_the_mean_size": 7.4, "mean_absolute_difference_in_changes_between_members_as_percent_of_their_mean_size": 5.9}, "rev-vdW-DF2 against r²SCAN+rVV10": {"on_each_member's_sign": {"agree": 9, "disagree": 0}, "on_each_pair's_order": {"agree": 36, "disagree": 0}, "mean_difference": -0.19, "mean_absolute_difference_as_percent_of_the_mean_size": 4.6, "mean_absolute_difference_in_changes_between_members_as_percent_of_their_mean_size": 7.1}, "RPBE against r²SCAN+rVV10": {"on_each_member's_sign": {"agree": 9, "disagree": 0}, "on_each_pair's_order": {"agree": 35, "disagree": 0, "too_close_to_tell": 1}, "mean_difference": 0.321, "mean_absolute_difference_as_percent_of_the_mean_size": 4.5, "mean_absolute_difference_in_changes_between_members_as_percent_of_their_mean_size": 8.7}}}, {"quantity": "the atom's binding energy in the deepest minimum that was found at the opening with the sheet's atoms in their places, from the free atom (positive where it binds), in eV", "methods_and_checks": ["Plane-wave PAW DFT in our DFT code, on a neutral, free-standing sheet. r²SCAN+rVV10 (in TaS₂ and NbS₂, rev-vdW-DF2) relaxed the minima and paths, which the learned potential PET-MAD-S 1.6 proposed, and the other functionals are single points at its structures. The barriers are unchecked, as we found no measured one for a metal's passage through a known opening. Against related measurements, mostly on supported sheets or bulk crystals, r²SCAN+rVV10 missed two of our marks. Taking a top under the free atom's energy plus 0.3 eV as passable, it gave 4 of 5 reported outcomes (3 of them inferred with DFT's help), but not the only one that was blocked, Au at bilayer silica. For K on graphene it gave a binding 46% (0.46 eV) stronger, and a height just over 7% lower, than those on graphite, against marks of 25% and 7%. It met our marks on 6 bond lengths in graphene's holes (1.2% off on average; 4 are EXAFS fits of N-doped carbon powders) and on adatoms' sites and magnetism (5 of 6 right, but not Co's site). The search can miss a lower path or minimum. A second one, with other random starts and twice the effort, moved 5 of 58 random cases' barriers by over 0.1 eV: one down by 0.4 eV (53%), and four up by 8 to 14%. Another learned potential led DFT to a barrier over 0.1 eV lower in 2 of 27 (by 4 to 5%), and to such a deeper minimum in 1 of 28 (by 7% of its binding). Cells about twice as large moved 10 barriers by 0.05 eV on average (1.5% of their mean, but 45% of the smallest), and their binding energies by up to 7%, though the cases that depend most on the k-mesh weren't among them. In 4 cases VASP, on the same structures, differed by up to 0.02 eV in the barrier (at most 8%) and up to 0.13 eV in the binding energy (29% of that one)."], "members": [{"member": "O in place of one Se of the upper face", "r²SCAN+rVV10": 2.08, "HSE06+rVV10": 2.03, "rev-vdW-DF2": 1.72, "RPBE": 1.04}, {"member": "no defect", "r²SCAN+rVV10": 1.46, "HSE06+rVV10": 1.41, "rev-vdW-DF2": 1.12, "RPBE": 0.62}, {"member": "one Se vacancy in the upper face", "r²SCAN+rVV10": 2.68, "HSE06+rVV10": 2.73, "rev-vdW-DF2": 2.29, "RPBE": 1.73}, {"member": "one W vacancy", "r²SCAN+rVV10": 3.15, "HSE06+rVV10": 3.23, "rev-vdW-DF2": 2.74}, {"member": "two Se vacancies, one in each face and as close as they can be", "r²SCAN+rVV10": 2.67, "HSE06+rVV10": 2.71, "RPBE": 1.76}, {"member": "two neighbouring Se vacancies in the upper face", "r²SCAN+rVV10": 2.75, "HSE06+rVV10": 2.77, "rev-vdW-DF2": 2.36, "RPBE": 1.83}, {"member": "a vacancy of one W and three of its Se neighbours (cut from the upper face)", "note": "The program couldn't confirm that the top is a first-order saddle.", "r²SCAN+rVV10": 2.93, "HSE06+rVV10": 2.95, "rev-vdW-DF2": 2.57, "RPBE": 2.09}, {"member": "two neighbouring empty Se columns", "r²SCAN+rVV10": 3.0, "HSE06+rVV10": 3.07, "rev-vdW-DF2": 2.59, "RPBE": 2.06}, {"member": "a vacancy of one W and all its six Se neighbours", "r²SCAN+rVV10": 3.73, "HSE06+rVV10": 3.73, "rev-vdW-DF2": 3.43, "RPBE": 2.89}]}]}